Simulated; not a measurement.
{"formula": "K2HgSnO4", "space_group": "C2", "property": "refractive index and optical absorption", "method": {"name": "r²SCAN by independent particles, moved to HSE06's gap, without excitons, local fields, phonons or spin–orbit coupling", "program": "dft", "known_error": "In our tests on 54 crystals with direct gaps over 1.2 eV, it missed the refractive index measured below the gap by 3% on average, while Abbe numbers were about a quarter too high, and absorption near the edge was often only half the measured."}, "notes": ["If p, d or f levels of Hg form a band edge, spin–orbit coupling mixes them, which can brighten a weak or forbidden transition, though not one that parity forbids, and can shrink the spread between polarisations.", "The onsets share the error of HSE06's gap. In our tests on 31 oxides and halides of Zn, Cd, Ga, In, Ge, Sn or Sb, HSE06's gap was nearly always narrower than the measured one, by 0.55 eV on average.", "The remaining notes are on the crystal's structure and ground state.", "The gap of an oxide of Zn, Cd, In or tetravalent Sn in r²SCAN is often half the real one."], "structure": {"cell": {"a": 8.119, "b": 7.624, "c": 6.022, "beta": 130.67}, "sites": [["K", "2a", 0, 0, 0], ["K", "2b", 0, 0.2272, 0.5], ["Hg", "2a", 0, 0.5085, 0], ["Sn", "2b", 0, 0.7021, 0.5], ["O", "4c", 0.1657, 0.5384, 0.4449], ["O", "4c", 0.2138, 0.8029, 0.8865]], "relaxed_in": "r²SCAN", "starting_structure": "a calculated one from the Alexandria database"}, "values": {"refractive_index_at_long_wavelengths": 1.88, "electronic_permittivity": 3.52, "refractive_index_at_589_nm": 1.94, "refractive_index_at_589_nm_by_polarisation": {"along b": 1.88, "at 4° from a": 1.89, "nearly perpendicular to the ab plane": 2.04}, "birefringence_at_long_wavelengths": 0.152, "birefringence_at_589_nm": 0.153, "abbe_number": 18, "onset_of_direct_absorption_at_1_per_μm_eV": 3.33, "onset_above_band_gap_eV": 0.61, "onset_of_direct_absorption_at_10_per_μm_eV": 4.02, "direct_absorption_at_589_nm_per_μm": 0, "efficiency_of_an_ideal_solar_cell_0.5_μm_thick_by_direct_absorption_percent": 1.6}, "ground_state": {"method": "r²SCAN", "program": "dft", "energy_above_hull_meV_per_atom": 82, "magnetic_order": "none"}, "notes_on_the_results": {"notes": ["Every transition is moved up by 0.95 eV, which makes the least direct gap 3.31 eV, as in HSE06. The band gap in HSE06 is 2.72 eV, and without phonons nothing is absorbed between the two.", "The transition across r²SCAN's least direct gap, at Γ, is weak: its Kane energy 2|p|²/m is 0.84 eV, as a mean over polarisations. The first transition at that point whose mean Kane energy is 1 eV or more lies 0.83 eV higher.", "Some polarisation reaches 1 per μm at 3.31 eV, and at 3.77 eV all of them do, a spread of 0.45 eV. The first polarisation lies along b and the last perpendicular to the ab plane, 90° apart.", "Up to 10 eV, the mean ε₂, smoothed by 0.1 eV, has peaks of 2.4 at 5.6 eV, 3.0 at 7.7 eV and 3.2 at 8.6 eV.", "Sunlight (AM1.5G) offers 3.8 mA/cm² above the band gap of 2.72 eV, of which a film 500 nm thick on a mirror, with no reflection at its front, absorbs 0.7 by direct transitions. With only the radiative loss of a perfect absorber with that gap, a film's efficiency would be 1.6%. With so indirect a gap a real film also absorbs with a phonon's help, as silicon does, and could be far more efficient."]}, "run_times": {"this_property": ["HSE06 single point with band energies (8 atoms, 60 k-points, bands at 5 k-points): 16 s on 16 vCPUs (Intel Xeon).", "r²SCAN single point with independent-particle optics (8 atoms, 5×5×5 k-mesh, 67 bands, k·p interpolation between the k-points): 60 s on 4 vCPUs (Intel Xeon).", "r²SCAN single point with independent-particle optics (8 atoms, 5×5×5 k-mesh, 1 k-point for the optics, 13 empty bands): 29 s on 4 vCPUs (Intel Xeon).", "Together these used 10 vCPU-minutes."]}}